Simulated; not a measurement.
{"formula": "Rb4YI7", "space_group": "C2/m", "property": "relaxed structure and formation energy", "method": {"name": "r²SCAN+rVV10", "program": "our DFT code"}, "notes": ["A learned potential took the relaxation's first steps, and DFT finished it. No distortion of lower symmetry was looked for, except any that an order of spins or orbitals brings, so the crystal may be unstable against one.", "The values with spin–orbit coupling rest on a further run, with no atom moved. All the others leave it out. In our tests on six compounds, our DFT code and VASP differed by 0.01 eV per atom on average in the coupling's effect on the formation energy.", "The hull is built from a list of measured and predicted phases of these elements, in the same method. Most of those were relaxed by a learned potential and then loosely by DFT, which in a few left the potential's cell as it was.", "In our tests the cohesive energies of 22 transition metals missed by 0.4 eV per atom on average, and a compound carries its elements' errors in proportion.", "A label such as Rb1 counts that element's sites, in the structure's order.", "The formation energy is relative to bcc Rb, hcp Y (ferromagnetic in r²SCAN+rVV10, unlike the real metal; the moments lower that metal by about 40 meV per Y atom) and solid I₂.", "Our list of phases has no other structure of this formula, so none was compared.", "The gap of a halide in r²SCAN+rVV10 is typically 25 to 35% too narrow, by our tests.", "With spin–orbit coupling a gap in r²SCAN+rVV10 is usually too narrow, so it needn't be nearer the real one than the gap without."], "structure": {"cell": {"a": 17.953, "b": 5.98, "c": 11.994, "beta": 107.86}, "sites": [["Rb", "4i", 0.2518, 0, 0.6834], ["Rb", "4i", 0.4785, 0, 0.2888], ["Y", "2a", 0, 0, 0], ["I", "2b", 0, 0.5, 0], ["I", "4i", 0.1333, 0, 0.8955], ["I", "4i", 0.1095, 0, 0.2455], ["I", "4i", 0.3512, 0, 0.4591]], "relaxed_in": "r²SCAN+rVV10", "before_relaxation": {"source": "a calculated one from the Alexandria database", "space_group": "C2/m", "cell": {"a": 18.5, "b": 6.08, "c": 12.449, "beta": 105.49}, "sites": [["Rb", "4i", 0.2442, 0, 0.6676], ["Rb", "4i", 0.4866, 0, 0.2936], ["Y", "2a", 0, 0, 0], ["I", "2b", 0, 0.5, 0], ["I", "4i", 0.1167, 0, 0.8695], ["I", "4i", 0.1185, 0, 0.221], ["I", "4i", 0.3554, 0, 0.4606]]}}, "values": {"formation_energy_eV_per_atom": -1.63, "energy_above_hull_meV_per_atom": 77, "cohesive_energy_eV_per_atom": 3.12, "band_gap_eV": 3.13, "gap_is_direct": true, "least_direct_gap_eV": 3.13, "density_g_per_cm3": 3.57, "volume_Å3_per_atom": 51.07, "magnetic_order": "none", "formation_energy_with_spin_orbit_eV_per_atom": -1.614, "band_gap_with_spin_orbit_eV": 2.9, "least_direct_gap_with_spin_orbit_eV": 2.9, "dimensions_of_bonding": 3, "is_polar": false, "nearest_neighbours_Å": {"Y–I": 2.99, "Rb–I": 3.5}, "neighbours": {"Rb1": "6 I at 3.65 to 3.82 Å", "Rb2": "7 I at 3.50 to 3.94 Å", "Y": "6 I (2 at 2.99, 2 at 3.00 and 2 at 3.02 Å) [YI₆ octahedron]", "I1": "2 Y at 2.99 Å (180° apart) and 2 Rb at 3.60 Å", "I2": "1 Y at 3.02 Å and 3 Rb (1 at 3.78 and 2 at 3.89 Å)", "I3": "1 Y at 3.00 Å and 4 Rb (2 at 3.82 and 2 at 3.94 Å)", "I4": "5 Rb at 3.50 to 3.66 Å"}, "lowest_mixture_of_other_formulas": [{"formula": "Rb3YI6", "space_group": "P4_2/m", "share_of_atoms": 0.833, "formation_energy_eV_per_atom": -1.706, "structure_is_by_analogy": true}, {"formula": "RbI", "space_group": "Fm-3m", "share_of_atoms": 0.167, "formation_energy_eV_per_atom": -1.71, "structure_is_from": "the Materials Project"}], "energy_above_that_mixture_meV_per_atom": 77}, "notes_on_the_results": {"notes": ["Through its 6 I, Y shares corners with 2 Y (Y–I–Y 180°). That count leaves out Rb.", "No moments survive from a start with parallel spins.", "The band gap is direct, at Γ."], "on_the_method": {"known_error": "On compounds with a large volume per atom in our tests, it missed measured formation enthalpies by 0.06 eV per atom and volumes by 1.7% on average. Its competing phases and elements may have used any of our builds. Put on one zero, their energies agreed within 0.13 meV per atom in nine of ten, but about one magnetic run in fifty ended in another state."}}, "run_times": {"relaxation_and_ground_state": ["The learned potential PET-MAD, first guess at the structure, which DFT may not use (12 atoms): 12 s on 4 vCPUs (AMD EPYC).", "Our DFT code, r²SCAN+rVV10 single point, 2 runs (12 atoms): 19 s (15 k-points) and 29 s (16 k-points, spin-polarised) on 4 vCPUs (Intel Xeon).", "Our DFT code, r²SCAN+rVV10 relaxation, 2 runs (12 atoms): 7 s (80 k-points, 2 steps) and 31 s (16 k-points, 8 steps) on 16 vCPUs.", "Our DFT code, r²SCAN+rVV10 single point with band energies, 2 runs (12 atoms, 25 k-points): 11 s (bands at 29 k-points) and 21 s (bands at 56 k-points) on 16 vCPUs (Intel Xeon).", "Our DFT code, r²SCAN+rVV10+SOC single point with band energies, 2 runs (12 atoms, 15 k-points): 25 s (bands at 10 k-points) and 34 s (with a search for the band edges over many further k-points) on 16 vCPUs (Intel Xeon).", "Together these used 38 vCPU-minutes."]}}